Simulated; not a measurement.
{"formula": "Hf7TiO16", "space_group": "P1", "property": "piezoelectric response", "method": {"name": "r²SCAN, from the Berry phases and stresses of strained cells, the Born charges and the vibrations at Γ, at 0 K", "program": "dft", "known_error": "In our tests of r²SCAN on three crystals like wurtzite, d₃₃ was 2 to 20% from the measured one, and a soft crystal's coefficients, or those whose electrons' and atoms' parts largely cancel, can be much further off."}, "notes": ["The coefficients are the independent ones of one domain, in Voigt's notation, with x along a and y in the plane of a and b. e is for a held strain, and d for a free crystal.", "The values leave out spin–orbit coupling.", "The remaining notes are on the crystal's structure and ground state.", "In a wide-gap oxide of Ti, V, Nb, Ta, Mo or W, the gap in r²SCAN is typically 0 to 15% below the measured edge of absorption, by our tests."], "structure": {"cell": {"a": 7.06, "b": 7.124, "c": 7.235, "alpha": 118.87, "beta": 119.17, "gamma": 90.49}, "sites": [["Hf", "1a", 0, 0, 0], ["Hf", "1a", 0.0075, 0.5163, 0.0634], ["Hf", "1a", 0.0269, 0.5351, 0.5632], ["Hf", "1a", 0.4781, 0.4805, 0.4979], ["Hf", "1a", 0.4913, 0.5043, 0.9958], ["Hf", "1a", 0.5164, 0.0303, 0.5565], ["Hf", "1a", 0.9709, 0.9864, 0.4948], ["Ti", "1a", 0.5167, 0.0335, 0.071], ["O", "1a", 0.0901, 0.3517, 0.2545], ["O", "1a", 0.1578, 0.5201, 0.8902], ["O", "1a", 0.1704, 0.915, 0.8098], ["O", "1a", 0.2937, 0.1664, 0.6597], ["O", "1a", 0.3516, 0.706, 0.3921], ["O", "1a", 0.3646, 0.1249, 0.3001], ["O", "1a", 0.3793, 0.6273, 0.7487], ["O", "1a", 0.4819, 0.3355, 0.1593], ["O", "1a", 0.5891, 0.8594, 0.2433], ["O", "1a", 0.6491, 0.0246, 0.9026], ["O", "1a", 0.6568, 0.4096, 0.7998], ["O", "1a", 0.8001, 0.6686, 0.6678], ["O", "1a", 0.8363, 0.2129, 0.3938], ["O", "1a", 0.8638, 0.6293, 0.3029], ["O", "1a", 0.8755, 0.1294, 0.7555], ["O", "1a", 0.9851, 0.8443, 0.1669]], "relaxed_in": "r²SCAN", "starting_structure": "an ordered model of a disordered alloy, made by putting other elements into a structure from the Materials Project or the Crystallography Open Database and relaxing it with the learned potential PET-OMat"}, "values": {"largest_longitudinal_e_C_per_m2": 3.34, "largest_longitudinal_d_pC_per_N": 21.6, "largest_shear_d_pC_per_N": 30.1, "size_of_hydrostatic_d_pC_per_N": 24.2, "largest_longitudinal_g_mV_m_per_N": 73.2, "largest_thickness_coupling_k2_percent": 19.7, "largest_shear_thickness_coupling_k2_percent": 18.6, "largest_clamped_film_e31f_C_per_m2": 4.1, "largest_harvesting_figure_GPa": 60.0, "e_C_per_m2": {"e11": 0.07, "e12": -1.47, "e13": -1.67, "e14": -0.31, "e15": 0.29, "e16": -0.18, "e21": 2.24, "e22": 2.46, "e23": 3.55, "e24": 0.27, "e25": -0.37, "e26": 0.14, "e31": 0.25, "e32": -0.05, "e33": 0.07, "e34": 0.77, "e35": -0.22, "e36": -0.09}, "d_pC_per_N": {"d11": 4.9, "d12": -6.9, "d13": -8.3, "d14": -10.5, "d15": 7.8, "d16": 0.0, "d21": 0.4, "d22": 6.8, "d23": 14.4, "d24": 14.2, "d25": -11.2, "d26": -1.0, "d31": 0.4, "d32": 0.5, "d33": 2.0, "d34": 11.1, "d35": -5.4, "d36": -1.1}}, "ground_state": {"method": "r²SCAN", "program": "dft", "energy_above_hull_meV_per_atom": 38, "magnetic_order": "none"}, "notes_on_the_results": {"notes": ["Elastic constants, with the atoms free and no field: C₁₁ = 352, C₁₂ = 157, C₁₃ = 86.9, C₂₂ = 316, C₂₃ = 55.8, C₃₃ = 270, C₄₄ = 89.6, C₅₅ = 104 and C₆₆ = 138 GPa, among others.", "The longitudinal e is largest in size along (x, y, z) = (−0.33, 0.72, 0.61), at +3.34 C/m². Of that, −0.01 comes from the electrons with the atoms held, and +3.35 from the atoms' shifts.", "A plate's most nearly longitudinal thickness vibration has a coupling k² of up to 19.7%, with the plate's normal along (x, y, z) = (−0.26, 0.58, 0.77). Along it, the static permittivity with the cell held is 25.2, and the stiffness against stretching is 175 GPa. A shear thickness vibration's k² is up to 18.6%, with the normal along (x, y, z) = (−0.58, 0.72, 0.38). Its motion is along (x, y, z) = (0.39, 0.19, 0.90), with an e of 1.91 C/m² in size and a stiffness at zero field of 65.9 GPa. The static permittivity along that normal is 27.2.", "In a film that its substrate holds in the plane, the transverse coefficient e₃₁,f, which is the charge on its faces for a stretch in the plane, is up to 4.10 C/m² in size, with the film's normal along (x, y, z) = (−0.54, 0.84, 0.00). With that normal, e₃₁,f is +4.10 C/m² for a stretch along (x, y, z) = (−0.08, −0.05, 1.00), against +1.46 for one across that. Of the +4.10, +0.41 comes from the electrons with the atoms held, and +3.69 from the atoms' shifts, to which the vibration at 150 cm⁻¹ (48% Hf and 44% O, by kinetic energy) gives +1.90. The harvesting figure e₃₁,f²/ε is up to 60.0 GPa, with the normal along (x, y, z) = (−0.61, 0.79, −0.03), where e₃₁,f is 4.07 C/m² in size and the film's relative permittivity is 31.1.", "In size, the largest longitudinal d is 21.6 pC/N, along (x, y, z) = (−0.34, 0.65, 0.68). The largest voltage coefficient g of a plate with electrodes on its faces, which is d over the free crystal's permittivity, both along its normal, is 73.2 mV m/N, along (x, y, z) = (−0.33, 0.54, 0.77). The largest shear coefficient of any cut is 30.1 pC/N in size, with the field along (x, y, z) = (−0.73, 0.63, 0.27), and the shear in a plane that contains the field. The hydrostatic coefficient, which is the polarisation that an equal pressure on all sides gives, is 24.2 pC/N in size."]}, "run_times": {"this_property": ["r²SCAN DFPT Γ-point phonons, permittivity and Born charges with their ground state (24 atoms, 48 k-points, 48-point k-mesh for the density and further k-points of its own for the field's response): 3.3 min on 16 vCPUs (AMD EPYC).", "r²SCAN single point with Berry-phase polarisation, 13 runs (24 atoms, 4×4×4 k-mesh): 56 s to 2.5 min each on 16 vCPUs, summing to 15 min.", "Together these used 4.9 vCPU-hours."]}}